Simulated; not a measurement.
{"step": "Si–H + H on an anion → bare Si + H₂, in a cell of charge +1", "site": "a dangling bond on Si, backed by three C", "place": "0.8 Å into the 4H-SiC from interface 1, the Si face, (0001), of 4H-SiC under SiO₂", "stack": "SiO₂ on the polar faces of 4H-SiC", "series": ["H that takes the H off one passivated site (at H183, a dangling bond on Si, backed by three C) in a stack of SiO₂ on the polar faces of 4H-SiC, by that H", "the step X–H + H on an anion → bare X + H₂, in a cell of charge +1 (X is the site's own atom), at the dangling bonds in a stack of SiO₂ on the polar faces of 4H-SiC"], "model": "The clean cell has 282 atoms and is 11.1 × 11.1 Å in the plane. It repeats 15 Å of 4H-SiC and 11 Å of amorphous SiO₂, with no vacuum. In the plane the 4H-SiC has r²SCAN's lattice constant (a = 3.078 Å). The film is one small, fully bonded network of about 2.2 g/cm³, which stands in for the glass. Interface 1 has 11 Si–O bonds to the film, with one C adatom on three Si. Interface 2 has eight C–Si and three C–O bonds to the film. The cell is one of 48 networks that were annealed by switching bonds under a model of springs, with eight H atoms on chosen sorts of site. The learned potential PET-MAD relaxed the lowest, and r²SCAN chose among eight for a low energy, a clean gap, a small field in the channel and a usual density. The cell was aged until 47 anneals and pushes with PET-MAD proposed nothing that r²SCAN put 0.01 eV lower. r²SCAN then relaxed its atoms and its period. A real interface has many local structures, and this is only one.", "method": "Plane-wave PAW DFT in our DFT code, with waves that fade out about a cutoff of 510 eV and end at 561, the one k-point (¼, ¼, ¼) and 0.01 eV of Gaussian smearing. A model of springs sketched routes for this step, with its possible partners and the sides from which they meet. A learned potential followed those, and proposed 4 routes. The meta-GGA r²SCAN took a single point at each one's top, and relaxed the ends of each, with all atoms free in a fixed lattice. It ran a climbing-image nudged elastic band of five inner images on 2 of them, and the one with about the lowest top is given, with a preference for the named bonds and for low ends. The screened hybrid HSE06 then relaxed that route's ends and band again. The values in the double range-separated hybrid HISS are single points on HSE06's structures. A charge's periodic images are removed by this study's own solution of Komsa and Pasquarello's model for layered dielectrics. A band edge is the bulk's in the same functional, lined up by the potential in its layer. Every functional's start, top and end were solved with a search for lower electronic states. This is one step at one site of one model, and another mechanism can be lower. The energies have no vibrations, tunnelling or temperature.", "known_errors": "Against 10 measured activation energies of H₂'s reaction with dangling bonds and of the H's loss, with zero-point terms, HSE06 was 0.35 eV off on average (16% of their size). That missed our marks, but beat predicting no change between like cases. The others' mean misses were: HISS 0.36 eV (17%), r²SCAN 0.39 eV (18%). At the Si and Ge of a channel, its barriers counted from H₂ in the gas were on average 0.33 eV too low (21%), and its energies to free an H atom 0.48 eV too high (18%). Some of the measured barriers count from H₂ dissolved in the oxide, which could move that first error by 0.1 eV (6%) either way. Those are all in Si, SiGe, SiC or SiO₂, and no other material's, passivant's or step's energy was checked. This stack's HSE06 barrier for holes from 4H-SiC into amorphous SiO₂, at its (0001) face, is 0.64 eV (23%) under the median of 4 laboratories' measurements, which span 1.1 eV. This stack's HSE06 barrier for electrons from the valence edge of 4H-SiC into amorphous SiO₂, at its (0001) face, is 0.72 eV (12%) under one laboratory's measurement. In 162 cases drawn at random, a wider search from another seed found a top over 0.1 eV lower in r²SCAN for 11, by up to 1.05 eV (65% of its barrier). In 124 cases, VASP's r²SCAN barrier on the same structures differed by 0.01 eV on average (0.9%). A site alone was relaxed once from the clean stack's structure, with no search for lower forms. ", "notes": ["In HSE06 and r²SCAN the end's H₂ is stretched, so it is bound to the site and not free."], "conventions": "The reaction energy is the end's less the start's. Each is this route's own local minimum, with the reactants or the products side by side, and their lowest form can lie well under it. Atoms keep their numbers in the clean stack, but for added ones and the site's own H, which follow those, and z runs across the layers. Each near atom is given in one periodic image, so a bond may cross the cell's edge. An IAO charge is an atom's charge in our DFT code's intrinsic atomic orbitals. This thin cell's gap is wider than the bulk's, so it can hold a carrier on atoms that it would leave in a thick layer.", "bonds_in_HSE06": {"broken": ["Si171–H283", "O277–H284"], "formed": ["Si171–H284", "H283–H284"]}, "barrier_eV": {"HSE06": 0.9, "HISS": 1.05, "r²SCAN": 0.8}, "reverse_barrier_eV": {"HSE06": 0.33, "HISS": 0.41, "r²SCAN": 0.3}, "reaction_energy_eV": {"HSE06": 0.57, "HISS": 0.65, "r²SCAN": 0.5}, "eV over the neutral dangling bond alone, H₂ in the gas and a hole at the valence edge of 4H-SiC": {"start": {"HSE06": -1.99, "HISS": -2.4, "r²SCAN": -1.46}, "top": {"HSE06": -1.08, "HISS": -1.35, "r²SCAN": -0.66}, "end": {"HSE06": -1.41, "HISS": -1.76, "r²SCAN": -0.95}}, "agreement_of_the_functionals": {"spread_of_the_barrier": "0.25 eV, or 28% of HSE06's barrier", "all_give_the_reaction_energy_one_sign": true}, "paths": {"HSE06": {"distance_along_it_angstrom": [0.0, 0.61, 0.8, 1.17, 1.91, 2.24, 2.33], "uncorrected_energy_eV": [0.0, 0.2, 0.4, 0.92, 0.64, 0.6, 0.6], "lengths_angstrom": {"Si171–H283": [1.47, 1.5, 1.53, 1.72, 1.96, 1.94, 1.93], "Si171–H284": [3.11, 2.68, 2.52, 2.31, 2.03, 1.85, 1.81], "O277–H284": [0.97, 0.99, 1.02, 1.37, 2.04, 2.26, 2.29], "H283–H284": [2.17, 1.61, 1.39, 0.95, 0.77, 0.78, 0.79]}}, "r²SCAN": {"distance_along_it_angstrom": [0.0, 0.35, 0.76, 1.16, 1.6, 1.97, 2.38], "uncorrected_energy_eV": [0.0, 0.05, 0.33, 0.82, 0.62, 0.56, 0.53], "lengths_angstrom": {"Si171–H283": [1.47, 1.48, 1.52, 1.72, 1.94, 1.97, 1.96], "Si171–H284": [3.11, 2.91, 2.58, 2.35, 2.28, 2.07, 1.81], "O277–H284": [0.97, 0.98, 1.02, 1.36, 1.8, 2.05, 2.31], "H283–H284": [2.17, 1.9, 1.45, 0.95, 0.78, 0.77, 0.79]}}}, "hydrogen's_vibrations_in_r²SCAN": {"moving_atoms_with_all_others_held": ["H283", "H284"], "harmonic_modes_per_cm": {"start": [436, 788, 877, 1041, 2249, 3529], "top": ["735i", 621, 1105, 1130, 1512, 1685], "end": [387, 457, 699, 793, 1083, 3686]}, "zero_point_energy_to_add_eV": {"barrier": {"H": -0.178, "D": -0.126}, "reverse_barrier": {"H": -0.065, "D": -0.046}, "reaction_energy": {"H": -0.113, "D": -0.08}}}, "rates": {"about": "Estimates as (kT/h) exp(−barrier/kT), with any zero-point term above, and with no entropy or tunnelling. They are for atoms that already lie as at that end, so the supply of a reactant isn't in them. A barrier under 0.15 eV has none, nor has a path with no top between its ends, or an end that is held or that lies over a dip. The isotope ratio is from the harmonic partition functions of the modes above. An error of 0.1 eV is a factor of 18 at 125 °C, and of 6 at 400 °C.", "forward at 125 °C": {"log10_per_second": {"HSE06": 3.8, "HISS": 1.9, "r²SCAN": 5.0}, "spread_in_decades": 3.1, "rate_over_that_with_D_for_every_moving_H": 5.3}, "forward at 400 °C": {"log10_per_second": {"HSE06": 7.7, "HISS": 6.6, "r²SCAN": 8.5}, "spread_in_decades": 1.9, "rate_over_that_with_D_for_every_moving_H": 2.8}, "reverse at 125 °C": {"log10_per_second": {"HSE06": 9.6, "HISS": 8.6, "r²SCAN": 9.9}, "spread_in_decades": 1.3, "rate_over_that_with_D_for_every_moving_H": 2.5}, "reverse at 400 °C": {"log10_per_second": {"HSE06": 11.2, "HISS": 10.6, "r²SCAN": 11.4}, "spread_in_decades": 0.8, "rate_over_that_with_D_for_every_moving_H": 2.0}}, "electrons_in_HSE06": {"gap of 4H-SiC, eV": 3.13, "start": {"iao_charges": {"H283": -0.14, "H284": 0.45, "Si171": 0.91, "O277": -0.73}}, "top": {"iao_charges": {"H283": -0.13, "H284": 0.28, "Si171": 1.08, "O277": -0.81}, "localised orbitals over the valence edge of 4H-SiC": [{"eV": 2.84, "spin": "both", "filling": 0.0, "largest_shares": {"Si171": 0.22, "H284": 0.11, "H283": 0.09, "C155": 0.06}}]}, "end": {"iao_charges": {"H283": 0.12, "H284": 0.08, "Si171": 1.11, "O277": -0.91}, "localised orbitals over the valence edge of 4H-SiC": [{"eV": 3.0, "spin": "both", "filling": 0.0, "largest_shares": {"Si171": 0.2, "Si140": 0.06, "Si141": 0.04, "C155": 0.04}}]}}, "ends_in_HSE06": {"start": [{"atom": "H283", "bonds_angstrom": {"Si171": 1.472}}, {"atom": "H284", "bonds_angstrom": {"O277": 0.97}}, {"atom": "Si171", "bonds_angstrom": {"H283": 1.472, "C156": 1.875, "C153": 1.889, "C155": 1.891}, "bond_angles_degrees": [101.3, 106.7, 109.4, 112.2, 112.8, 114.3]}, {"atom": "O277", "bonds_angstrom": {"H284": 0.97, "Si194": 1.762, "Si179": 1.775}, "bond_angles_degrees": [113.7, 116.6, 116.9]}], "end": [{"atom": "H283", "bonds_angstrom": {"H284": 0.789}}, {"atom": "H284", "bonds_angstrom": {"H283": 0.789, "Si171": 1.813}, "bond_angles_degrees": [86.4]}, {"atom": "Si171", "bonds_angstrom": {"H284": 1.813, "C156": 1.827, "C153": 1.836, "C155": 1.842}, "bond_angles_degrees": [81.7, 98.8, 113.7, 117.3, 117.4, 123.2]}, {"atom": "O277", "bonds_angstrom": {"Si179": 1.639, "Si194": 1.64}, "bond_angles_degrees": [117.0]}]}, "near_atoms_in_HSE06_angstrom": {"start": {"H284": [-0.67, 0.28, 0.43], "H283": [1.26, -0.48, -0.21], "O277": [-1.52, 0.3, -0.04], "Si171": [1.47, -0.57, -1.66], "Si179": [-1.46, 0.17, -1.81], "C153": [-0.24, -1.12, -2.25], "O225": [0.68, 2.54, -0.02], "Si194": [-2.67, 1.44, 0.64], "O264": [2.48, -0.9, 1.52], "C156": [1.92, 1.15, -2.26], "C165": [-1.04, 1.91, -2.28], "O229": [-2.26, 1.27, 2.15], "Si220": [3.12, 0.6, 1.56], "O241": [3.36, 1.29, 0.1], "O234": [-2.33, 2.88, 0.02], "O226": [2.02, -3.16, 0.11], "Si211": [2.44, -2.52, 1.55], "C163": [-3.15, -0.38, -2.25], "C155": [2.82, -1.79, -2.18], "O222": [-4.05, 0.88, 0.04], "Si174": [3.6, 1.57, -1.51], "Si138": [-0.21, -1.09, -4.17], "Si168": [2.29, -3.46, -1.5], "Si141": [1.94, 1.15, -4.14], "Si140": [2.81, -1.81, -4.09]}, "top, those over 0.1 Å from the start": {"H284": [0.0, 0.0, 0.0], "H283": [0.9, -0.27, -0.13], "O277": [-1.33, 0.28, -0.11], "Si194": [-2.47, 1.34, 0.58], "O264": [2.45, -0.89, 1.4], "O222": [-3.92, 0.85, 0.03]}, "end, those over 0.1 Å from the start": {"H284": [0.73, -0.31, -0.22], "H283": [1.42, -0.55, 0.08], "Si171": [1.47, -0.58, -1.85], "Si194": [-2.55, 1.35, 0.58], "O264": [2.46, -0.88, 1.41]}}, "other_routes_in_r²SCAN": ["Its top lies 0.27 eV under the given one's, and in it Si171–H283 doesn't change as named."], "run_times": ["r²SCAN relaxation in our DFT code (282 atoms): 48 s on 16 vCPUs (AMD EPYC).", "r²SCAN single point with a search for lower states in our DFT code, 5 runs (281 to 283 atoms): 92 to 225 s each on 16 vCPUs (AMD EPYC, Intel Xeon).", "sketches of the reaction's routes from a model of springs: 4 s on 2 vCPUs (AMD EPYC).", "searches for saddles and their ends with a learned potential, and not DFT (283 atoms): 62 s on one shared H100.", "r²SCAN single point in our DFT code, 4 runs (283 atoms): 32 to 54 s each on 16 vCPUs (AMD EPYC, Intel Xeon).", "r²SCAN relaxation of a reaction's end in our DFT code, 9 runs (281 to 283 atoms): 60 to 174 s each on 16 vCPUs (AMD EPYC, Intel Xeon).", "r²SCAN elastic band in our DFT code, 2 runs (283 atoms): 362 to 520 s each on 16 vCPUs (AMD EPYC).", "HSE06 relaxation in our DFT code (282 atoms): 221 s on 16 vCPUs (AMD EPYC).", "HSE06 single point with a search for lower states in our DFT code, 5 runs (281 to 283 atoms): 28 to 33 s each on one H200.", "HSE06 relaxation of a reaction's end in our DFT code, 2 runs (283 atoms): 11 to 12 s each on one H200.", "HSE06 elastic band in our DFT code (283 atoms): 84 s on one H200.", "HSE06 relaxation of a reaction's end in our DFT code (281 atoms): 336 s on 16 vCPUs (AMD EPYC).", "HISS single point with a search for lower states in our DFT code, 5 runs (281 to 283 atoms): 43 to 60 s each on one H200.", "r²SCAN displacements of hydrogen in our DFT code, 3 runs (283 atoms): 200 to 322 s each on 16 vCPUs (AMD EPYC, Intel Xeon)."]}